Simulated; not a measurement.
{"series": "Ions by the loss of NMe2 from Zr(NMe2)2X2, in the gas", "what_changes": "the ligand X", "about": "These values are gathered from the members' own records, and the series may have further members that aren't given here. A pair of members is compared in the methods that have both. The methods disagree on it if two put it in opposite orders, each by more than any stated margin, and it's otherwise too close to tell if one is within that margin. Signs are counted likewise. A percentage is null where the mean size is within the margin. Agreement between methods doesn't show that they're right.", "quantities": [{"quantity": "the threshold at 0 K of dissociative attachment, with the electron on what is lost, in eV", "methods_and_checks": ["A threshold is the least energy that an electron has to bring for the parts at rest, with no barrier or resonance calculated, and a negative one means that the step gives out energy. Single points in PySCF, in a triple-zeta basis with diffuse functions (quadruple zeta for CCSD(T)), on ωB97X-D3(BJ) structures, with a shared spin–orbit shift and, unless the value is vertical, zero-point energy. A member may never have been made. Each ion has the lowest form that any start reached. Other isomers weren't searched for, and may lie lower. Thresholds of attachment aren't checked against measurements."], "members": [{"member": "e⁻ + ZrF2(NMe2)2 → ZrF2(NMe2) + NMe2⁻ (X = F)", "ωB97M-V": 3.28, "PBE0-D3(BJ)": 3.22, "r²SCAN-D4": 3.12, "B2GP-PLYP-D3(BJ)": 3.38}, {"member": "e⁻ + ZrCl2(NMe2)2 → ZrCl2(NMe2) + NMe2⁻ (X = Cl)", "ωB97M-V": 3.31, "PBE0-D3(BJ)": 3.28, "r²SCAN-D4": 3.2, "B2GP-PLYP-D3(BJ)": 3.46}, {"member": "e⁻ + Zr(NH2)2(NMe2)2 → Zr(NH2)2(NMe2) + NMe2⁻ (X = NH2, amido)", "ωB97M-V": 3.26, "PBE0-D3(BJ)": 3.16, "r²SCAN-D4": 3.06, "B2GP-PLYP-D3(BJ)": 3.35}, {"member": "e⁻ + Zr(NMe2)2(OH)2 → Zr(NMe2)(OH)2 + NMe2⁻ (X = OH, hydroxo)", "ωB97M-V": 3.2, "PBE0-D3(BJ)": 3.13, "r²SCAN-D4": 3.02, "B2GP-PLYP-D3(BJ)": 3.29}], "agreement": {"margin": 0.05, "all methods": {"on_each_member's_sign": {"agree": 4, "disagree": 0}, "on_each_pair's_order": {"agree": 2, "disagree": 0, "too_close_to_tell": 4}}, "PBE0-D3(BJ) against ωB97M-V": {"on_each_member's_sign": {"agree": 4, "disagree": 0}, "on_each_pair's_order": {"agree": 2, "disagree": 0, "too_close_to_tell": 4}, "mean_difference": -0.065, "mean_absolute_difference_as_percent_of_the_mean_size": 2.0, "mean_absolute_difference_in_changes_between_members_as_percent_of_their_mean_size": 62.9}, "r²SCAN-D4 against ωB97M-V": {"on_each_member's_sign": {"agree": 4, "disagree": 0}, "on_each_pair's_order": {"agree": 2, "disagree": 0, "too_close_to_tell": 4}, "mean_difference": -0.162, "mean_absolute_difference_as_percent_of_the_mean_size": 5.0, "mean_absolute_difference_in_changes_between_members_as_percent_of_their_mean_size": 82.9}, "B2GP-PLYP-D3(BJ) against ωB97M-V": {"on_each_member's_sign": {"agree": 4, "disagree": 0}, "on_each_pair's_order": {"agree": 3, "disagree": 0, "too_close_to_tell": 3}, "mean_difference": 0.108, "mean_absolute_difference_as_percent_of_the_mean_size": 3.3, "mean_absolute_difference_in_changes_between_members_as_percent_of_their_mean_size": 54.3}}}, {"quantity": "the threshold at 0 K of dissociative ionisation, in eV", "methods_and_checks": ["A threshold is the least energy that an electron has to bring for the parts at rest, with no barrier or resonance calculated, and a negative one means that the step gives out energy. Single points in PySCF, in a triple-zeta basis with diffuse functions (quadruple zeta for CCSD(T)), on ωB97X-D3(BJ) structures, with a shared spin–orbit shift and, unless the value is vertical, zero-point energy. A member may never have been made. Each ion has the lowest form that any start reached. Other isomers weren't searched for, and may lie lower. The check that follows covers only the members that are marked as within it. On 16 measured thresholds of dissociative ionisation (of halomethanes, three hydrides and three carbonyls), ωB97M-V is off by a mean of 0.25 eV (2.1%), which passes the limit of 3% that was set beforehand, as do its trends."], "members": [{"member": "e⁻ + ZrF2(NMe2)2 → ZrF2(NMe2)⁺ + NMe2 + 2 e⁻ (X = F)", "ωB97M-V": 10.4, "PBE0-D3(BJ)": 10.3, "r²SCAN-D4": 10.19, "B2GP-PLYP-D3(BJ)": 10.49}, {"member": "e⁻ + ZrCl2(NMe2)2 → ZrCl2(NMe2)⁺ + NMe2 + 2 e⁻ (X = Cl)", "ωB97M-V": 10.6, "PBE0-D3(BJ)": 10.46, "r²SCAN-D4": 10.37, "B2GP-PLYP-D3(BJ)": 10.67}, {"member": "e⁻ + Zr(NH2)2(NMe2)2 → Zr(NH2)2(NMe2)⁺ + NMe2 + 2 e⁻ (X = NH2, amido)", "ωB97M-V": 9.23, "PBE0-D3(BJ)": 9.06, "r²SCAN-D4": 8.99, "B2GP-PLYP-D3(BJ)": 9.3}, {"member": "e⁻ + Zr(NMe2)2(OH)2 → Zr(NMe2)(OH)2⁺ + NMe2 + 2 e⁻ (X = OH, hydroxo)", "ωB97M-V": 9.51, "PBE0-D3(BJ)": 9.39, "r²SCAN-D4": 9.3, "B2GP-PLYP-D3(BJ)": 9.58}], "agreement": {"margin": 0.05, "all methods": {"on_each_member's_sign": {"agree": 4, "disagree": 0}, "on_each_pair's_order": {"agree": 6, "disagree": 0}}, "PBE0-D3(BJ) against ωB97M-V": {"on_each_member's_sign": {"agree": 4, "disagree": 0}, "on_each_pair's_order": {"agree": 6, "disagree": 0}, "mean_difference": -0.132, "mean_absolute_difference_as_percent_of_the_mean_size": 1.3, "mean_absolute_difference_in_changes_between_members_as_percent_of_their_mean_size": 4.6}, "r²SCAN-D4 against ωB97M-V": {"on_each_member's_sign": {"agree": 4, "disagree": 0}, "on_each_pair's_order": {"agree": 6, "disagree": 0}, "mean_difference": -0.223, "mean_absolute_difference_as_percent_of_the_mean_size": 2.2, "mean_absolute_difference_in_changes_between_members_as_percent_of_their_mean_size": 2.2}, "B2GP-PLYP-D3(BJ) against ωB97M-V": {"on_each_member's_sign": {"agree": 4, "disagree": 0}, "on_each_pair's_order": {"agree": 6, "disagree": 0}, "mean_difference": 0.075, "mean_absolute_difference_as_percent_of_the_mean_size": 0.8, "mean_absolute_difference_in_changes_between_members_as_percent_of_their_mean_size": 1.2}}}, {"quantity": "the threshold at 0 K of dissociative attachment, with the electron on what remains, in eV", "methods_and_checks": ["A threshold is the least energy that an electron has to bring for the parts at rest, with no barrier or resonance calculated, and a negative one means that the step gives out energy. Single points in PySCF, in a triple-zeta basis with diffuse functions (quadruple zeta for CCSD(T)), on ωB97X-D3(BJ) structures, with a shared spin–orbit shift and, unless the value is vertical, zero-point energy. A member may never have been made. Each ion has the lowest form that any start reached. Other isomers weren't searched for, and may lie lower. Thresholds of attachment aren't checked against measurements."], "members": [{"member": "e⁻ + ZrF2(NMe2)2 → ZrF2(NMe2)⁻ + NMe2 (X = F)", "ωB97M-V": 3.17, "PBE0-D3(BJ)": 3.14, "r²SCAN-D4": 3.09, "B2GP-PLYP-D3(BJ)": 3.24}, {"member": "e⁻ + ZrCl2(NMe2)2 → ZrCl2(NMe2)⁻ + NMe2 (X = Cl)", "ωB97M-V": 2.95, "PBE0-D3(BJ)": 3.02, "r²SCAN-D4": 2.98, "B2GP-PLYP-D3(BJ)": 3.13}, {"member": "e⁻ + Zr(NH2)2(NMe2)2 → Zr(NH2)2(NMe2)⁻ + NMe2 (X = NH2, amido)", "ωB97M-V": 3.63, "PBE0-D3(BJ)": 3.53, "r²SCAN-D4": 3.45, "B2GP-PLYP-D3(BJ)": 3.62}, {"member": "e⁻ + Zr(NMe2)2(OH)2 → Zr(NMe2)(OH)2⁻ + NMe2 (X = OH, hydroxo)", "ωB97M-V": 3.49, "PBE0-D3(BJ)": 3.38, "r²SCAN-D4": 3.3, "B2GP-PLYP-D3(BJ)": 3.48}], "agreement": {"margin": 0.05, "all methods": {"on_each_member's_sign": {"agree": 4, "disagree": 0}, "on_each_pair's_order": {"agree": 6, "disagree": 0}}, "PBE0-D3(BJ) against ωB97M-V": {"on_each_member's_sign": {"agree": 4, "disagree": 0}, "on_each_pair's_order": {"agree": 6, "disagree": 0}, "mean_difference": -0.0425, "mean_absolute_difference_as_percent_of_the_mean_size": 2.3, "mean_absolute_difference_in_changes_between_members_as_percent_of_their_mean_size": 25.8}, "r²SCAN-D4 against ωB97M-V": {"on_each_member's_sign": {"agree": 4, "disagree": 0}, "on_each_pair's_order": {"agree": 6, "disagree": 0}, "mean_difference": -0.105, "mean_absolute_difference_as_percent_of_the_mean_size": 3.6, "mean_absolute_difference_in_changes_between_members_as_percent_of_their_mean_size": 32.2}, "B2GP-PLYP-D3(BJ) against ωB97M-V": {"on_each_member's_sign": {"agree": 4, "disagree": 0}, "on_each_pair's_order": {"agree": 6, "disagree": 0}, "mean_difference": 0.0575, "mean_absolute_difference_as_percent_of_the_mean_size": 2.0, "mean_absolute_difference_in_changes_between_members_as_percent_of_their_mean_size": 27.5}}}]}